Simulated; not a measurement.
{"formula": "FeNi2AuN", "space_group": "P4/mmm", "property": "orbital make-up of the electronic states", "method": {"name": "r²SCAN, with Löwdin's projections of the states", "program": "our DFT code", "known_error": "In our tests on 61 crystals, our DFT code and VASP agreed within 0.05 eV on a centre and 1 point on a share nine times in ten, but another choice of orbitals often changes a share by 10 to 60% of itself, and typically moves a centre by 0.1 eV, or by 0.3 for an early metal's d and 0.7 for a metal's p."}, "notes": ["Our DFT code projects the states on free atoms' orbitals, made orthogonal by Löwdin's method, and our own script averages over energy, so counts and shares are approximate.", "A shell's centre is the mean energy of the middle 80% of its filled states, over all its element's atoms, and its marks are the means around their 10% and 90% points. Its count includes its share of the bonds, so a formally empty shell has one too.", "What a shell has below the lowest energy that is counted, as in the 2s bands of N, O and F, is left out, so its count can be short.", "Energies are from the Fermi level, and states are counted down to −12 eV. A shell may have gaps between its marks, so its centre is a mean and needn't be a level. Weight in a distant band can pull a mark far out, and the centre too.", "Densities of states are of both spins, and are converged to about 5%, except beside narrow peaks and in dips. Those at the Fermi level are averaged over about 0.1 eV, so beside a steep edge they take in its tail.", "The rest of the states lies in shells that aren't named, such as most elements' outer s, or in no orbital, as between the atoms. Most metals' empty p shells aren't projected on, so their neighbours' counts and shares take in part of that weight.", "These states are calculated without spin–orbit coupling, which would split Au 5d.", "The remaining notes are on the crystal's structure and ground state.", "r²SCAN can give a metal moments that are too large, or that the real one lacks, and can choose the wrong order."], "structure": {"cell": {"a": 3.832, "c": 3.855}, "sites": [["Fe", "1a", 0, 0, 0], ["Ni", "2e", 0, 0.5, 0.5], ["Au", "1c", 0.5, 0.5, 0], ["N", "1b", 0, 0, 0.5]], "relaxed_in": "r²SCAN", "starting_structure": "a calculated one from the Alexandria database"}, "values": {"filled_shells": {"Fe 3d": {"electrons_per_atom": 6.5, "centre_eV": -3.45, "lower_mark_eV": -6.3, "upper_mark_eV": -0.8}, "Ni 3d": {"electrons_per_atom": 8.8, "centre_eV": -1.67, "lower_mark_eV": -4.5, "upper_mark_eV": -0.5}, "Au 5d": {"electrons_per_atom": 9.7, "centre_eV": -4.9, "lower_mark_eV": -6.1, "upper_mark_eV": -2.5}, "N 2p": {"electrons_per_atom": 4.4, "centre_eV": -6.31, "lower_mark_eV": -8.1, "upper_mark_eV": -2.4}}, "states_at_the_fermi_level_per_eV_per_atom": 0.6, "mean_states_per_eV_per_atom_in_ranges_from_the_fermi_level": {"−1.5 to 0 eV": 1.49, "−0.3 to 0 eV": 0.79, "0 to 0.3 eV": 0.48, "0 to 1.5 eV": 0.52}, "shares_at_the_fermi_level_percent": {"Ni 3d": 53, "Fe 3d": 25, "N 2p": 8, "Au 5d": 5, "the rest": 9}, "states_at_the_fermi_level_per_eV_per_atom_of_its_element": {"Fe 3d": 0.76, "Ni 3d": 0.8, "Au 5d": 0.15, "N 2p": 0.23}}, "ground_state": {"method": "r²SCAN", "program": "our DFT code", "energy_above_hull_meV_per_atom": 0, "magnetic_order": "antiferromagnetic"}, "notes_on_the_results": {"notes": ["Within 1.5 eV of the Fermi level the density of states, per eV and atom and averaged over about 0.1 eV, is highest (2.27) at −1.35 eV. It stays above half of that from −2.03 to −0.43 eV, which reaches beyond those 1.5 eV. Within 1.5 eV of the Fermi level it is lowest (0.27) at +0.70 eV."]}, "run_times": {"this_property": ["Our DFT code, r²SCAN single point with density of states (10 atoms, 405 k-points, 2,601-point k-mesh for the density of states, spin-polarised): 28 s on 16 vCPUs (AMD EPYC)."]}}